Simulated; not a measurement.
{"formula": "GaPSe3S", "space_group": "P1", "property": "Bader charges", "method": {"name": "r²SCAN+rVV10, with Bader's analysis of the density", "program": "our DFT code", "known_error": "In our tests on over 100 crystals, our DFT code's and VASP's mean charges of an element differed by 0.01 e in the median, and by about 0.3 e at most, in perchlorates, where our DFT code's match a calculation with all the electrons."}, "notes": ["A Bader charge is not an oxidation state: in a salt it's usually smaller, and in an alloy it also counts how the atoms share the space.", "Our own script averages the atoms' charges, and gives any maximum of the density on a bond between two like atoms of a non-metal or metalloid to those atoms.", "The remaining notes are on the crystal's structure and ground state.", "The gap in r²SCAN+rVV10 is typically 20 to 30% too narrow, by our tests."], "values": {"mean_charges_e": {"Ga": 1.11, "P": 0.77, "Se": -0.39, "S": -0.71}, "mean_basin_volumes_Å3": {"Ga": 14.1, "P": 13.8, "Se": 31.0, "S": 28.5}}, "structure": {"cell": {"a": 5.661, "b": 5.732, "c": 6.074, "alpha": 118.14, "beta": 116.98, "gamma": 89.82}, "sites": [["Ga", "1a", 0, 0, 0], ["P", "1a", 0.2413, 0.7492, 0.5071], ["Se", "1a", 0.3675, 0.405, 0.2536], ["Se", "1a", 0.5888, 0.1162, 0.7542], ["Se", "1a", 0.8767, 0.8496, 0.2528], ["S", "1a", 0.1428, 0.6465, 0.7424]], "relaxed_in": "r²SCAN+rVV10", "starting_structure": "a calculated one from the Open Quantum Materials Database"}, "ground_state": {"method": "r²SCAN+rVV10", "program": "our DFT code", "energy_above_hull_meV_per_atom": 0, "magnetic_order": "none"}, "run_times": {"this_property": ["Our DFT code, r²SCAN+rVV10 single point with Bader charges (6 atoms, 294 k-points): 16 s on 16 vCPUs (AMD EPYC)."]}}